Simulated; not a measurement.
{"formula": "HfPdPt", "space_group": "P-3m1", "property": "Bader charges", "method": {"name": "r²SCAN, with Bader's analysis of the density", "program": "our DFT code", "known_error": "In our tests on over 100 crystals, our DFT code's and VASP's mean charges of an element differed by 0.01 e in the median, and by about 0.3 e at most, in perchlorates, where our DFT code's match a calculation with all the electrons."}, "notes": ["A Bader charge is not an oxidation state: in a salt it's usually smaller, and in an alloy it also counts how the atoms share the space.", "Our own script averages the atoms' charges, and gives any maximum of the density on a bond between two like atoms of a non-metal or metalloid to those atoms.", "Electrons between the atoms, as in an electride, count as an atom's unless the density has a maximum there.", "The values leave out spin–orbit coupling.", "The remaining notes are on the crystal's structure and ground state.", "The crystal's structure is within 0.1 Å of space group P6_3/mmc."], "structure": {"cell": {"a": 4.633, "c": 5.503}, "sites": [["Hf", "2d", "1/3", "2/3", 0.2486], ["Pd", "1a", 0, 0, 0], ["Pd", "1b", 0, 0, 0.5], ["Pt", "2d", "1/3", "2/3", 0.749]], "relaxed_in": "r²SCAN", "starting_structure": "a calculated one from the Alexandria database"}, "values": {"mean_charges_e": {"Hf": 1.92, "Pd": -0.5, "Pt": -1.42}, "mean_basin_volumes_Å3": {"Hf": 12.3, "Pd": 17.4, "Pt": 21.5}}, "ground_state": {"method": "r²SCAN", "program": "our DFT code", "energy_above_hull_meV_per_atom": 69, "magnetic_order": "none"}, "run_times": {"this_property": ["Our DFT code, r²SCAN single point with Bader charges (6 atoms, 972 k-points): 20 s on 4 vCPUs (AMD EPYC)."]}}